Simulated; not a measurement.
{"guest": "Ge", "face": "Rh(110)", "about": "Ge in place of Rh, from the face inwards. That bears on whether it gathers at the face of a growing film of Rh, or is buried in it.", "method": "Plane-wave PAW DFT in VASP 6.6.1, with its usual datasets at 450 eV. rev-vdW-DF2 made the structures, from the proposals of the learned potential PET-MAD. RPBE, BEEF-vdW and r²SCAN+rVV10 are single points on those, with all lengths scaled to each one's own lattice. The face is an ideal one, in a small cell with no other defect, and energies are electronic unless they say otherwise. The slab is Rh48, 9.3 Å thick with its lowest 12 atoms held, in a cell of 0.61 nm² by 22.9 Å. Its k-mesh is 3×3 for structures and 4×4 shifted for energies, which are extrapolated from a Gaussian smearing of 0.2 eV, and have a dipole correction. The slab's runs have no spin, and each state was tested for a magnet from one start in rev-vdW-DF2. Against rev-vdW-DF2's, lengths are +1.2% in RPBE, +1.2% in BEEF-vdW, -0.3% in r²SCAN+rVV10. The guest is counted from solid Ge, and the atom that it replaces from solid Rh.", "search": "One Rh atom was replaced in each of 4 of its planes. At each site, PET-MAD relaxed 32 starts up to 1.5 Å off the site, and DFT the lowest one or two that stayed within 2.4 Å of it and left the other atoms on theirs. Any structure in which whole planes of the film had slid was set aside, even if lower, since these values are for the unfaulted film. The guest may be lower between the atoms, on top of the face, or where a neighbour has filled the site, none of which is sought here, and nor is any barrier.", "known_errors": ["Our check against measurements, mostly quoted ones, had only lone atoms in pure metals, with no halogen and only two on a lattice site. It added the interstitials' zero-point energies. For the deepest H's energy against the enthalpy of solution in the bulk, in 14 cases (H), rev-vdW-DF2 was off by a mean 0.11 eV (24% of their mean size), and by 21% in the changes between them, which met our mark. The first figure is 42% in RPBE, 52% in BEEF-vdW and 23% in r²SCAN+rVV10. For the face's state against the deepest, beside the enthalpy of segregation, in 15 cases (C, S, Si and H), rev-vdW-DF2 was off by a mean 0.29 eV (23% of their mean size), and by 56% in the changes between them, which missed our mark. The first figure is 25% in RPBE, 25% in BEEF-vdW and 30% in r²SCAN+rVV10. Those on a lattice site were off by 0.70 eV (50%) and 0.75 eV (79%), against measurements that we had marked beforehand as weak.", "In random samples, the differences between a case's states and tops moved by a mean 0.01 eV (1% of their mean size) and at most 0.10 eV, in 174 cases, with two more k-points each way in rev-vdW-DF2. Lone atoms' formation energies then moved by a mean 0.01 eV (1% of their mean size) and at most 0.14 eV, in 171 cases. The Bader charges' grid wasn't tested.", "Our DFT code, a second code with its own datasets, differed on the energies between states and tops by a mean 0.02 eV (1% of their mean size) and at most 0.14 eV, in 122 cases, and in r²SCAN+rVV10 by a mean 0.02 eV (1% of their mean size) and at most 0.15 eV, in 122 cases. It didn't repeat the formation energies.", "On lattice sites, a larger slab moved those differences in rev-vdW-DF2 by a mean 0.11 eV (13% of their mean size) and at most 0.53 eV, in 18 cases, and the formation energies by a mean 0.09 eV (5% of their mean size) and at most 0.59 eV, in 20 cases.", "Between the atoms, a larger slab moved those differences in rev-vdW-DF2 by a mean 0.08 eV (4% of their mean size) and at most 0.37 eV, in 9 cases, and the formation energies by a mean 0.05 eV (4% of their mean size) and at most 0.20 eV, in 9 cases.", "With three times the starts, on the same potential, 1 of 119 states and 1 of 15 tops were new or over 0.05 eV lower."], "sites": [{"site_under_the_outermost_atoms_Å": 0.0, "the_guest_lies": "in the site", "formation_energy_eV": {"rev-vdW-DF2": -2.1, "RPBE": -1.9, "BEEF-vdW": -1.97, "r²SCAN+rVV10": -2.21, "range": "0.31 eV, 15% of their mean size", "signs": "agree"}, "energy_over_that_at_5.2_Å_eV": {"rev-vdW-DF2": -1.38, "RPBE": -1.15, "BEEF-vdW": -1.15, "r²SCAN+rVV10": -1.33, "range": "0.23 eV, 18% of their mean size", "signs": "agree"}, "in_rev-vdW-DF2": {"move_off_the_site_Å": 0.01, "height_over_the_clean_face's_outermost_atoms_Å": -0.01, "nearest_neighbours_Å": {"Rh": [2.61, 2.61, 2.61, 2.61, 2.61, 2.67, 2.67]}, "bader_charge_e": 0.34, "largest_move_of_a_film_atom_Å": 0.04, "it_and_its_neighbours_Å": "Ge 0.00 0.00 -0.01; Rh 0.00 0.00 -2.62; Rh 1.35 1.89 -1.20; Rh -1.35 -1.89 -1.20; Rh 2.23 -0.62 -1.21; Rh -2.24 0.62 -1.21; Rh 0.89 -2.52 0.04; Rh -0.89 2.52 0.04"}}, {"site_under_the_outermost_atoms_Å": 1.2, "the_guest_lies": "in the site", "formation_energy_eV": {"rev-vdW-DF2": -1.17, "RPBE": -1.15, "BEEF-vdW": -1.2, "r²SCAN+rVV10": -1.34, "range": "0.19 eV, 16% of their mean size", "signs": "agree"}, "energy_over_that_at_5.2_Å_eV": {"rev-vdW-DF2": -0.44, "RPBE": -0.4, "BEEF-vdW": -0.39, "r²SCAN+rVV10": -0.47, "range": "0.08 eV, 19% of their mean size", "signs": "agree"}, "in_rev-vdW-DF2": {"move_off_the_site_Å": 0.1, "height_over_the_clean_face's_outermost_atoms_Å": -1.11, "nearest_neighbours_Å": {"Rh": [2.55, 2.55, 2.55, 2.55, 2.72, 2.72, 2.76, 2.76, 2.77, 2.77, 2.8]}, "bader_charge_e": 0.51, "largest_move_of_a_film_atom_Å": 0.05, "it_and_its_neighbours_Å": "Ge 0.00 0.00 -1.11; Rh 1.33 1.87 0.01; Rh -1.33 -1.87 0.01; Rh -2.22 0.62 0.01; Rh 2.22 -0.62 0.01; Rh 0.91 -2.56 -1.22; Rh -0.91 2.56 -1.22; Rh -1.35 -1.90 -2.58; Rh 1.35 1.91 -2.58; Rh 2.25 -0.63 -2.59; Rh -2.25 0.63 -2.59; Rh 0.00 0.00 -3.90"}}, {"site_under_the_outermost_atoms_Å": 4.0, "the_guest_lies": "in the site", "formation_energy_eV": {"rev-vdW-DF2": -0.76, "RPBE": -0.78, "BEEF-vdW": -0.84, "r²SCAN+rVV10": -0.91, "range": "0.15 eV, 18% of their mean size", "signs": "agree"}, "energy_over_that_at_5.2_Å_eV": {"rev-vdW-DF2": -0.03, "RPBE": -0.03, "BEEF-vdW": -0.03, "r²SCAN+rVV10": -0.03, "range": "0.00 eV, of values near zero", "signs": "too near zero to tell"}, "in_rev-vdW-DF2": {"move_off_the_site_Å": 0.04, "height_over_the_clean_face's_outermost_atoms_Å": -3.92, "nearest_neighbours_Å": {"Rh": [2.66, 2.66, 2.67, 2.67, 2.68, 2.69, 2.69, 2.69, 2.69, 2.7, 2.7, 2.72]}, "bader_charge_e": 0.52, "largest_move_of_a_film_atom_Å": 0.03, "it_and_its_neighbours_Å": "Ge 0.00 0.00 -3.92; Rh 1.34 1.89 -5.23; Rh -1.34 -1.89 -5.23; Rh 2.23 -0.63 -5.23; Rh -2.24 0.63 -5.23; Rh 0.00 0.00 -1.23; Rh -0.90 2.53 -3.94; Rh 0.90 -2.53 -3.94; Rh 1.35 1.90 -2.58; Rh -1.35 -1.91 -2.58; Rh 2.25 -0.63 -2.58; Rh -2.26 0.63 -2.58; Rh 0.00 0.00 -6.64"}}, {"site_under_the_outermost_atoms_Å": 5.2, "the_guest_lies": "in the site", "formation_energy_eV": {"rev-vdW-DF2": -0.73, "RPBE": -0.75, "BEEF-vdW": -0.81, "r²SCAN+rVV10": -0.88, "range": "0.15 eV, 19% of their mean size", "signs": "agree"}, "in_rev-vdW-DF2": {"move_off_the_site_Å": 0.02, "height_over_the_clean_face's_outermost_atoms_Å": -5.25, "nearest_neighbours_Å": {"Rh": [2.66, 2.66, 2.66, 2.66, 2.67, 2.68, 2.68, 2.69, 2.71, 2.71, 2.71, 2.71]}, "bader_charge_e": 0.51, "largest_move_of_a_film_atom_Å": 0.02, "it_and_its_neighbours_Å": "Ge 0.00 0.00 -5.25; Rh 1.34 1.89 -3.96; Rh -1.34 -1.89 -3.96; Rh 2.23 -0.63 -3.95; Rh -2.23 0.63 -3.95; Rh 0.00 0.00 -7.92; Rh 0.90 -2.53 -5.23; Rh -0.90 2.53 -5.23; Rh 0.00 0.00 -2.56; Rh 1.35 1.91 -6.63; Rh -1.35 -1.91 -6.63; Rh 2.25 -0.63 -6.63; Rh -2.25 0.63 -6.63"}}], "run_times": ["rev-vdW-DF2 single points on a crystal at several volumes in VASP, 2 runs (1 to 2 atoms): 361 to 756 s each on 16 vCPUs (AMD EPYC).", "RPBE single points on a crystal at several volumes in VASP, 2 runs (1 to 2 atoms): 28 to 40 s each on 16 vCPUs (AMD EPYC, Intel Xeon).", "BEEF-vdW single points on a crystal at several volumes in VASP, 2 runs (1 to 2 atoms): 242 to 414 s each on 16 vCPUs (AMD EPYC, Intel Xeon).", "r²SCAN+rVV10 single points on a crystal at several volumes in VASP, 2 runs (1 to 2 atoms): 82 to 207 s each on 16 vCPUs (AMD EPYC).", "a search with the learned potential PET-MAD, 5 runs (48 atoms): 50 to 74 s each on 16 vCPUs (AMD EPYC).", "rev-vdW-DF2 relaxation of a slab in VASP, with the learned potential PET-MAD choosing the steps, 7 runs (48 atoms): 671 to 1,121 s each on 16 vCPUs (AMD EPYC).", "rev-vdW-DF2 single point on a slab in VASP, with Bader's charges by critic2, 5 runs (48 atoms): 627 to 1,304 s each on 16 vCPUs (AMD EPYC).", "RPBE, BEEF-vdW and r²SCAN+rVV10 single points on a slab in VASP, 5 runs (48 atoms): 1,880 to 3,554 s each on 16 vCPUs (AMD EPYC, Intel Xeon).", "rev-vdW-DF2 test for spin in VASP, 5 runs (48 atoms): 2,776 to 10,012 s each on 16 vCPUs (AMD EPYC, Intel Xeon)."]}